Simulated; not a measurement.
{"formula": "Er3NiSi3", "space_group": "C2/m", "property": "orbital make-up of the electronic states", "method": {"name": "r²SCAN, with Löwdin's projections of the states", "program": "our DFT code", "known_error": "In our tests on 61 crystals, our DFT code and VASP agreed within 0.05 eV on a centre and 1 point on a share nine times in ten, but another choice of orbitals often changes a share by 10 to 60% of itself, and typically moves a centre by 0.1 eV, or by 0.3 for an early metal's d and 0.7 for a metal's p."}, "notes": ["Our DFT code projects the states on free atoms' orbitals, made orthogonal by Löwdin's method, and our own script averages over energy, so counts and shares are approximate.", "A shell's centre is the mean energy of the middle 80% of its filled states, over all its element's atoms, and its marks are the means around their 10% and 90% points. Its count includes its share of the bonds, so a formally empty shell has one too.", "Energies are from the Fermi level, and states are counted down to −12 eV, or −17 for Er 5d and Si 3p. A shell may have gaps between its marks, so its centre is a mean and needn't be a level. Weight in a distant band can pull a mark far out, and the centre too.", "Densities of states are of both spins, and are converged to about 5%, except beside narrow peaks and in dips. Those at the Fermi level are averaged over about 0.1 eV, so beside a steep edge they take in its tail.", "The rest of the states lies in shells that aren't named, such as most elements' outer s, or in no orbital, as between the atoms. Most metals' empty p shells aren't projected on, so their neighbours' counts and shares take in part of that weight.", "The d shell of Er is wide enough to take in part of the neighbours' states, so its weight in the filled states and at the Fermi level can be too high.", "The remaining notes are on the crystal's structure and ground state.", "Er is calculated as trivalent, with its 4f electrons held in the core, so their moment and levels are left out. Its PAW file is pslibrary's, regenerated with an added f projector that was set by agreement with VASP."], "values": {"filled_shells": {"Er 5d": {"electrons_per_atom": 2.2, "centre_eV": -2.38, "lower_mark_eV": -7.2, "upper_mark_eV": -0.2}, "Ni 3d": {"electrons_per_atom": 8.9, "centre_eV": -2.09, "lower_mark_eV": -3.3, "upper_mark_eV": -0.9}, "Si 3p": {"electrons_per_atom": 3.0, "centre_eV": -2.93, "lower_mark_eV": -5.9, "upper_mark_eV": -1.0}}, "states_at_the_fermi_level_per_eV_per_atom": 0.54, "mean_states_per_eV_per_atom_in_ranges_from_the_fermi_level": {"−1.5 to 0 eV": 0.62, "−0.3 to 0 eV": 0.71, "0 to 0.3 eV": 0.36, "0 to 1.5 eV": 0.42}, "shares_at_the_fermi_level_percent": {"Er 5d": 58, "Si 3p": 20, "Ni 3d": 14, "the rest": 7}, "states_at_the_fermi_level_per_eV_per_atom_of_its_element": {"Er 5d": 0.74, "Ni 3d": 0.54, "Si 3p": 0.25}}, "structure": {"cell": {"a": 10.215, "b": 4.146, "c": 13.404, "beta": 110.67}, "sites": [["Er", "4i", 0.0306, 0, 0.3807], ["Er", "4i", 0.1011, 0, 0.9213], ["Er", "4i", 0.2479, 0, 0.2279], ["Ni", "4i", 0.2521, 0, 0.598], ["Si", "4i", 0.3613, 0, 0.4572], ["Si", "4i", 0.3849, 0, 0.9235], ["Si", "4i", 0.4527, 0, 0.7634]], "relaxed_in": "r²SCAN", "starting_structure": "a calculated one from the Materials Project"}, "ground_state": {"method": "r²SCAN", "program": "our DFT code", "energy_above_hull_meV_per_atom": 7, "magnetic_order_without_4f_moments": "none"}, "notes_on_the_results": {"notes": ["Within 1.5 eV of the Fermi level the density of states, per eV and atom and averaged over about 0.1 eV, is highest (0.95) at the lower end of that range. Within 1.5 eV of the Fermi level it is lowest (0.27) at +0.25 eV."]}, "run_times": {"this_property": ["Our DFT code, r²SCAN single point with density of states (14 atoms, 9×9×9 k-mesh, 17×17×17 k-mesh for the density of states): 3.4 min on 16 vCPUs (AMD EPYC)."]}}